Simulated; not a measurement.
{"formula": "SrPt2SnSb", "space_group": "P4/nmm", "property": "plasma frequency and Fermi velocity", "method": {"name": "r²SCAN", "program": "The DFT code and BoltzTraP2 26.3.1", "known_error": "In our tests on 28 metals, its plasma frequencies missed the measured ones by 13% in the median and were mostly too high, most of all in the magnets Fe and FeSn, at 1.7 and 2.6 times the measured."}, "notes": ["BoltzTraP2 interpolated the bands from 594 irreducible k-points. The sums over the Fermi surface are at 300 K, without spin–orbit coupling. The plasma frequency is Drude's, unscreened. All electrons are taken to have one mean free path λ, which isn't calculated. Correlations that make electrons heavier are left out."], "values": {"plasma_frequency_eV": 4.83, "rms_fermi_velocity_1e5_m_per_s": 6.85, "resistivity_times_mean_free_path_1e-16_ohm_m2": 15.5, "lowest_plasma_frequency_eV": 4.19, "highest_plasma_frequency_eV": 5.13, "resistivity_times_mean_free_path_along_best_axis_1e-16_ohm_m2": 13.3, "resistivity_times_mean_free_path_along_worst_axis_1e-16_ohm_m2": 23.2}, "structure": {"origin_choice": 2, "cell": {"a": 4.637, "c": 10.741}, "sites": [["Sr", "2c", 0.25, 0.25, 0.2427], ["Pt", "2a", 0.75, 0.25, 0], ["Pt", "2c", 0.25, 0.25, 0.6279], ["Sn", "2b", 0.75, 0.25, 0.5], ["Sb", "2c", 0.25, 0.25, 0.8731]], "relaxed_in": "r²SCAN", "starting_structure": "a calculated one from the Open Quantum Materials Database"}, "ground_state": {"method": "r²SCAN", "program": "dft", "energy_above_hull_meV_per_atom": 27, "magnetic_order": "none"}, "notes_on_the_results": {"notes": ["The plasma frequency is 5.13 eV in the ab plane and 4.19 along c, with a root mean square of 4.83. On their own k-mesh, these sums have 0.44 states per eV and atom at the Fermi level.", "The resistivity times λ is 13.3 × 10⁻¹⁶ Ω m² in the ab plane and 23.2 along c, with a harmonic mean of 15.5."]}, "run_times": {"this_property": ["r²SCAN single point with band energies (10 atoms, 196 k-points, bands at 40 k-points): 28 s on 4 vCPUs (Intel Xeon).", "r²SCAN single point with band energies, 6 runs (10 atoms, 196 k-points): from 8 s (bands at 98 k-points) to 22 s (bands at 320 k-points) on 16 vCPUs, summing to 99 s.", "BoltzTraP2, band interpolation and Boltzmann transport, 4 runs (10 atoms, 6 bands): from 6 s (40 irreducible k-points) to 9 s (594 irreducible k-points) on 4 vCPUs (AMD EPYC), summing to 30 s.", "Together these used 30 vCPU-minutes."]}}